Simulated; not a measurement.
{"formula": "CsGeTaS5", "space_group": "P-1", "property": "Bader charges", "method": {"name": "r²SCAN+rVV10, with Bader's analysis of the density", "program": "our DFT code", "known_error": "In our tests on over 100 crystals, our DFT code's and VASP's mean charges of an element differed by 0.01 e in the median, and by about 0.3 e at most, in perchlorates, where our DFT code's match a calculation with all the electrons."}, "notes": ["Sites are numbered by element in the order of the structure's list, and are given only where an element's atoms differ by 0.05 e or more.", "A Bader charge is not an oxidation state: in a salt it's usually smaller, and in an alloy it also counts how the atoms share the space.", "Our own script averages the atoms' charges, and gives any maximum of the density on a bond between two like atoms of a non-metal or metalloid to those atoms.", "The values leave out spin–orbit coupling.", "The remaining notes are on the crystal's structure and ground state.", "The gap in r²SCAN+rVV10 is typically 20 to 30% too narrow, by our tests."], "structure": {"cell": {"a": 7.036, "b": 7.181, "c": 9.189, "alpha": 69.43, "beta": 77.63, "gamma": 74.09}, "sites": [["Cs", "2i", 0.0921, 0.3666, 0.3175], ["Ge", "2i", 0.4786, 0.7036, 0.3749], ["Ta", "2i", 0.2606, 0.9712, 0.9949], ["S", "2i", 0.0671, 0.7736, 0.9663], ["S", "2i", 0.1918, 0.8695, 0.2897], ["S", "2i", 0.2832, 0.1265, 0.7054], ["S", "2i", 0.4261, 0.6162, 0.6396], ["S", "2i", 0.4268, 0.2467, 0.9945]], "relaxed_in": "r²SCAN+rVV10", "starting_structure": "a calculated one from the Materials Project"}, "values": {"mean_charges_e": {"Cs": 0.84, "Ge": 1.41, "Ta": 2.22, "S": -0.89}, "charges_of_unlike_sites_e": {"S1": -0.93, "S2": -0.91, "S3": -0.88, "S4": -0.81, "S5": -0.93}, "mean_basin_volumes_Å3": {"Cs": 36.3, "Ge": 12.4, "Ta": 12.2, "S": 29.3}}, "ground_state": {"method": "r²SCAN+rVV10", "program": "our DFT code", "energy_above_hull_meV_per_atom": 0, "magnetic_order": "none"}, "run_times": {"this_property": ["Our DFT code, r²SCAN+rVV10 single point with Bader charges (16 atoms, 112 k-points): 18 s on 16 vCPUs (AMD EPYC)."]}}